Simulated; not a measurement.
{"formula": "K5TlBr6", "space_group": "C2/m", "property": "refractive index and optical absorption", "method": {"name": "r²SCAN with spin–orbit coupling, by independent particles, with the shift that would give HSE06's gap without the coupling, and without excitons, local fields or phonons", "program": "dft", "known_error": "In our tests it missed 15 measured gaps of compounds of Tl, Pb or Bi by 0.4 eV on average, mostly too low, and eight refractive indices were 4% too high."}, "notes": ["Each transition is smeared by 0.1 eV, which limits how well an onset is placed.", "In our tests on five halides of Tl or Pb, HSE06's gap with the coupling was 0.4 to 1.0 eV narrower than the measured one.", "The remaining notes are on the crystal's structure and ground state.", "Without spin–orbit coupling, the gap in r²SCAN+rVV10 of a halide of Tl or Pb is typically about 10% too narrow.", "With spin–orbit coupling a gap in r²SCAN+rVV10 is usually too narrow, so it needn't be nearer the real one than the gap without."], "structure": {"cell": {"a": 8.028, "b": 13.898, "c": 8.022, "beta": 109.48}, "sites": [["K", "2a", 0, 0, 0], ["K", "4g", 0, 0.3353, 0], ["K", "4h", 0, 0.1671, 0.5], ["Tl", "2d", 0, 0.5, 0.5], ["Br", "4i", 0.2465, 0, 0.7512], ["Br", "8j", 0.2473, 0.1685, 0.2475]], "relaxed_in": "r²SCAN+rVV10", "starting_structure": "a calculated one from the Alexandria database"}, "values": {"refractive_index_at_long_wavelengths": 1.72, "electronic_permittivity": 2.95, "refractive_index_at_589_nm": 1.76, "birefringence_at_long_wavelengths": 0.001, "birefringence_at_589_nm": 0.001, "abbe_number": 25, "onset_of_direct_absorption_at_1_per_μm_eV": 4.67, "onset_above_band_gap_eV": 0.0, "onset_of_direct_absorption_at_10_per_μm_eV": 4.72, "direct_absorption_at_589_nm_per_μm": 0, "efficiency_of_an_ideal_solar_cell_0.5_μm_thick_by_direct_absorption_percent": 0.0}, "ground_state": {"method": "r²SCAN+rVV10", "program": "dft", "energy_above_hull_meV_per_atom": 5, "magnetic_order": "none"}, "notes_on_the_results": {"notes": ["Every transition is moved up by 0.44 eV, which without the coupling would make the least direct gap 5.05 eV, as in HSE06. The coupling narrows r²SCAN's least direct gap by 0.37 eV, to 4.24 eV, which the shift makes 4.67 eV. It narrows r²SCAN's band gap by 0.37 eV, and the same change turns the 5.05 eV in HSE06 into 4.67 eV.", "All polarisations reach 1 per μm together, at 4.67 eV.", "Up to 12 eV, the mean ε₂, smoothed by 0.1 eV, has 5 peaks, of which the lowest in energy and the most prominent are 2.3 at 4.9 eV, 3.7 at 5.7 eV, 3.2 at 6.8 eV and 3.6 at 8.8 eV.", "Without the coupling, by the same functional and shift, absorption would reach 1 per μm at 5.07 eV, which is 0.02 eV above its band gap of 5.05 eV; the spread between polarisations would be 0.14 eV; the index at 589 nm would be 1.75; the Abbe number would be 27.6; a film's efficiency would be 0.0%."]}, "run_times": {"this_property": ["r²SCAN single point, 2 runs (12 atoms): 10 s (3×3×3 k-mesh) and 24 s (96 k-points) on 4 vCPUs (Intel Xeon).", "r²SCAN single point with band energies (12 atoms, 3×3×3 k-mesh, bands at 77 k-points): 17 s on 16 vCPUs (Intel Xeon).", "r²SCAN single point with band energies (12 atoms, 3×3×3 k-mesh, bands at 26 k-points): 15 s on 4 vCPUs (Intel Xeon).", "HSE06 single point with band energies (12 atoms, 18 k-points, bands at 4 k-points): 27 s on 16 vCPUs (Intel Xeon).", "r²SCAN+SOC single point with band energies (12 atoms, 3×3×3 k-mesh, with a search for the band edges over many further k-points): 12 s on 16 vCPUs (Intel Xeon).", "r²SCAN+SOC single point with independent-particle optics (12 atoms, 100 k-points, 800-point k-mesh for the optics, 244 bands): 12 min on 16 vCPUs (Intel Xeon).", "r²SCAN single point with independent-particle optics (12 atoms, 100 k-points, 800-point k-mesh for the optics, 122 bands): 94 s on 16 vCPUs (Intel Xeon).", "r²SCAN single point with independent-particle optics (12 atoms, 36 k-points, 122 bands, k·p interpolation between the k-points): 1.9 min on 4 vCPUs (Intel Xeon).", "Together these used 4.1 vCPU-hours."]}}